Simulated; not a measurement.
{"material": "amorphous SiO₂/largely crystalline HfO₂ with an oxide layer of 75% Y and 25% Sc", "family": "dipole layers between amorphous silica and largely crystalline hafnia", "design": {"dopant": "Y", "codopant": "Sc", "share": 25}, "added_cations_1e14_per_cm2": {"Sc": 1.81, "Y": 5.44}, "method": "Learned potentials made this structure. NEP89 quenched the two films, and PET-MAD relaxed them, and then, with every mass set to 25 u, melted the middle of the stack at 5000 K, held it at 3200 K for 4.5 ps, cooled it to 1400 K in 9 ps and then to 100 K, and relaxed it. r²SCAN at 500 eV (PAW, Γ point, dipole correction) then relaxed it for up to 12 steps, towards 0.12 eV/Å. Atoms tagged 0 stayed where the potentials put them, and those tagged 2 moved as one body. The undoped stacks' and crystalline oxides' values were calculated beforehand in the DFT code, with the same PAW files. A threshold shift is the vacuum step of a blank, which is the same stack with a layer of HfO₂, less this stack's.", "check_against_measurements": "This method missed its check: for six elements, differences between mean shifts were 0.32 V off, where 0.25 was allowed and predicting no change gives 0.44. That supports a large change's direction, and not its size. The other quantities are unchecked. Measured with Sc alone, in other stacks: −0.05 V for a whole film of its oxide, with fixed charge taken out (Adachi et al., ECS Transactions 11(4), 157, 2007). Measured with Y alone, in other stacks: −0.14 V for 0.1 nm of its oxide, and −0.22 V for 0.7 nm (Zheng et al., IEEE Transactions on Electron Devices, 2022).", "limits": "There is no silicon channel, gate metal or fixed charge, and the layer was put at the interface by hand. The potentials have no explicit long-range electrostatics. PET-MAD's energies favour large dipoles more than r²SCAN's do, so it probably exaggerates differences between layers. The slab's free faces can set its gap. The melt's height is fixed by an assumed volume for each oxide, which the added thickness mostly repeats.", "note": "This is one small glass. Its step scatters from glass to glass by 0.6 to 1.2 V, depending on the layer, so only the mean of many is a prediction. A state's shares are as the DFT code divides it among the atoms, and another division would give other shares.", "zero_of_the_shifts": "The blank only adds HfO₂ to HfO₂, which should shift nothing, yet its vacuum step lies 0.26 ± 0.05 V from that of the stack with no layer, for an unknown cause. So the zero of these shifts is unsure by about that much, and those from the blank were mostly more negative than the measured ones.", "threshold_shift_of_all_cells_V": {"mean": -0.371, "standard_error": 0.071, "cells": 128, "mean_from_the_stack_with_no_layer": -0.106}, "r2SCAN": {"vacuum_step_hafnia_less_silica_eV": -1.244, "slab_gap_eV": 4.188, "highest_filled_state_shares": {"O": 0.94, "Si": 0.0, "Hf": 0.04, "Y": 0.01, "Sc": 0.0}, "lowest_empty_state_shares": {"O": 0.42, "Si": 0.0, "Hf": 0.53, "Y": 0.03, "Sc": 0.01}, "threshold_shift_V": -0.652, "largest_force_left_eV_per_angstrom": 0.101, "dopants": {"Sc": {"effective_coordination_number": 4.84, "oxygen_bond_angstrom": 2.068, "share_of_its_oxygens_on_Si": 0.25, "share_of_its_oxygens_on_Hf": 0.62}, "Y": {"effective_coordination_number": 5.98, "oxygen_bond_angstrom": 2.307, "share_of_its_oxygens_on_Si": 0.48, "share_of_its_oxygens_on_Hf": 0.56}}, "Si_O_Si_bridges": 42, "oxygens_on_one_Si": 12, "O_O_bonds": 0}, "structure_from_the_learned_potentials": {"cell_angstrom": [10.5, 10.5, 29.0], "elements": "O O O O Si Si O Si Si Si Si O O Si O O O O Si O O O Si O O O Si Si O Si Si Si Si O O O O Si O O O Si O Si O O O O Si O O O O O O Si Si O Si O O O O O Si O O O O Si O O Hf O O O O O O O O O O O O O O Hf O Hf O Hf O O Hf O O O O O Hf Hf O Hf O O O O O Hf O Hf Hf Hf O Hf O Hf O Hf O O O O O O Hf Hf Hf O Hf O O O Hf Hf Hf O O O O Hf Hf O O Y O Sc O O O O Y Y Sc O Y O Y O Y O O O", "tags": "11100110101111110100100100100100010101110111101110000011010011101010010111211112112221122211221212112121222222211222121212121112221211212112111211111111111111111111", "positions_angstrom": [[1.069, 4.853, 11.218], [0.773, 9.219, 12.104], [9.566, 3.804, 14.13], [1.158, 9.436, 7.218], [10.282, 9.322, 8.024], [7.781, 7.102, 11.74], [1.734, 4.756, 14.454], [3.871, 9.848, 6.532], [9.291, 2.249, 13.686], [7.702, 5.45, 6.484], [3.48, 9.723, 9.72], [2.924, 8.364, 10.382], [2.362, 6.759, 12.598], [10.296, 10.121, 13.107], [5.57, 0.207, 12.885], [6.55, 2.908, 16.013], [6.388, 6.367, 6.285], [1.562, 10.139, 15.936], [8.786, 3.986, 8.877], [4.925, 8.612, 6.362], [10.328, 4.32, 9.076], [4.45, 1.598, 8.854], [5.206, 7.167, 7.045], [2.056, 2.859, 9.809], [5.641, 7.363, 8.61], [8.546, 9.056, 5.444], [2.987, 0.287, 16.338], [4.771, 2.083, 7.341], [7.656, 3.997, 5.75], [1.29, 4.302, 9.756], [1.164, 9.407, 5.606], [3.706, 4.853, 7.941], [9.131, 0.048, 5.847], [4.944, 4.913, 9.059], [3.899, 6.18, 7.005], [7.96, 3.758, 10.244], [9.299, 10.493, 7.477], [7.47, 2.97, 11.577], [4.097, 1.947, 11.381], [3.563, 1.528, 15.452], [9.624, 7.906, 7.564], [9.984, 9.041, 11.065], [4.282, 8.422, 12.782], [5.744, 9.051, 13.084], [4.928, 10.077, 10.456], [0.422, 7.996, 5.198], [2.461, 0.407, 10.128], [6.973, 6.257, 10.608], [5.548, 6.243, 9.819], [3.931, 3.467, 7.109], [6.352, 2.299, 7.208], [4.395, 0.877, 6.298], [0.125, 0.099, 5.141], [2.744, 9.601, 5.348], [6.853, 8.397, 12.122], [3.228, 1.822, 10.002], [9.46, 7.758, 5.928], [9.213, 7.61, 11.064], [7.792, 2.586, 6.555], [8.871, 6.288, 5.708], [6.704, 3.741, 12.805], [6.642, 1.686, 11.007], [8.24, 6.368, 13.097], [8.246, 1.367, 5.565], [5.326, 0.873, 11.387], [8.867, 2.793, 7.766], [0.096, 1.163, 13.623], [2.251, 5.004, 8.639], [7.91, 5.144, 8.089], [3.429, 7.53, 11.681], [3.472, 9.816, 8.12], [10.44, 9.438, 9.598], [9.855, 4.512, 16.105], [4.489, 6.485, 11.033], [1.541, 9.478, 23.856], [6.516, 0.585, 17.391], [6.151, 3.698, 18.769], [4.236, 9.764, 16.244], [5.665, 6.112, 19.461], [6.784, 5.979, 23.859], [3.17, 9.497, 20.206], [2.737, 0.968, 17.803], [1.856, 7.727, 22.04], [9.599, 9.482, 23.807], [9.595, 5.986, 23.814], [6.234, 9.05, 14.633], [3.314, 2.534, 20.198], [5.636, 0.73, 23.428], [4.386, 4.237, 21.846], [8.228, 5.983, 22.337], [5.958, 9.105, 19.401], [4.537, 7.905, 19.743], [4.386, 0.73, 21.841], [7.111, 4.232, 22.043], [10.204, 7.99, 19.65], [7.11, 0.731, 22.043], [8.325, 1.436, 14.707], [4.342, 5.99, 23.804], [8.33, 5.509, 20.142], [8.834, 4.069, 17.954], [5.64, 4.231, 23.431], [2.318, 0.792, 19.674], [7.11, 7.731, 22.046], [7.331, 5.863, 18.378], [1.859, 0.73, 22.039], [9.638, 0.731, 21.853], [9.598, 2.481, 23.808], [6.785, 9.481, 23.859], [1.856, 4.233, 22.034], [2.974, 9.479, 22.323], [4.343, 9.482, 23.796], [9.651, 0.903, 19.775], [7.491, 9.313, 18.145], [0.393, 0.729, 23.434], [9.637, 4.233, 21.854], [5.635, 7.73, 23.432], [0.953, 5.096, 17.145], [0.394, 4.23, 23.435], [0.306, 2.683, 16.19], [0.391, 7.728, 23.438], [0.467, 5.952, 19.775], [1.54, 5.976, 23.857], [8.61, 9.545, 19.997], [1.54, 2.483, 23.85], [3.186, 5.958, 20.204], [3.339, 4.46, 18.002], [6.29, 4.52, 14.682], [2.976, 5.981, 22.326], [8.226, 9.481, 22.335], [4.343, 2.482, 23.795], [4.427, 4.267, 19.663], [6.784, 2.481, 23.855], [8.444, 2.543, 20.182], [9.101, 10.111, 11.953], [8.228, 2.481, 22.334], [2.101, 6.124, 18.428], [2.975, 2.482, 22.321], [0.612, 2.304, 19.698], [8.794, 9.172, 16.574], [9.638, 7.728, 21.853], [3.669, 7.447, 18.0], [9.859, 4.182, 19.79], [7.303, 2.43, 17.79], [4.385, 7.729, 21.843], [8.643, 7.443, 18.568], [0.256, 5.543, 13.032], [8.858, 2.375, 12.151], [4.711, 7.812, 16.197], [4.364, 4.148, 14.841], [0.632, 10.011, 19.618], [6.567, 7.628, 17.175], [2.895, 7.162, 15.505], [9.971, 0.552, 16.007], [5.794, 0.821, 15.309], [3.401, 5.839, 14.152], [10.026, 9.231, 14.408], [2.478, 3.441, 16.083], [10.032, 6.418, 15.176], [0.918, 7.988, 15.864], [7.72, 5.376, 16.131], [7.977, 7.506, 15.212], [5.546, 6.422, 14.721], [0.929, 7.809, 18.056], [8.926, 1.071, 17.931]]}, "structure_after_r2SCAN": {"cell_angstrom": [10.5, 10.5, 29.0], "elements": "O O O O Si Si O Si Si Si Si O O Si O O O O Si O O O Si O O O Si Si O Si Si Si Si O O O O Si O O O Si O Si O O O O Si O O O O O O Si Si O Si O O O O O Si O O O O Si O O Hf O O O O O O O O O O O O O O Hf O Hf O Hf O O Hf O O O O O Hf Hf O Hf O O O O O Hf O Hf Hf Hf O Hf O Hf O Hf O O O O O O Hf Hf Hf O Hf O O O Hf Hf Hf O O O O Hf Hf O O Y O Sc O O O O Y Y Sc O Y O Y O Y O O O", "tags": "11100110101111110100100100100100010101110111101110000011010011101010010111211112112221122211221212112121222222211222121212121112221211212112111211111111111111111111", "positions_angstrom": [[1.224, 4.829, 11.194], [0.941, 8.976, 11.904], [9.966, 3.6, 13.998], [1.158, 9.436, 7.218], [10.282, 9.322, 8.024], [7.965, 6.978, 11.577], [1.975, 4.569, 14.649], [3.871, 9.848, 6.532], [9.638, 2.071, 13.523], [7.702, 5.45, 6.484], [3.561, 9.66, 9.726], [3.106, 8.28, 10.437], [2.6, 6.672, 12.74], [10.595, 9.932, 12.954], [5.823, 0.085, 12.806], [6.981, 2.756, 15.942], [6.388, 6.367, 6.285], [2.075, 10.001, 15.758], [8.786, 3.986, 8.877], [4.925, 8.612, 6.362], [10.34, 4.286, 9.115], [4.45, 1.598, 8.854], [5.206, 7.167, 7.045], [2.11, 2.807, 9.82], [5.641, 7.363, 8.61], [8.546, 9.056, 5.444], [3.517, 0.122, 16.126], [4.771, 2.083, 7.341], [7.656, 3.997, 5.75], [1.33, 4.244, 9.735], [1.164, 9.407, 5.606], [3.706, 4.853, 7.941], [9.131, 0.048, 5.847], [4.959, 4.899, 9.036], [3.899, 6.18, 7.005], [8.02, 3.705, 10.253], [9.299, 10.493, 7.477], [7.657, 2.826, 11.552], [4.213, 1.866, 11.396], [4.085, 1.332, 15.201], [9.624, 7.906, 7.564], [10.085, 8.897, 10.954], [4.512, 8.352, 12.82], [6.024, 8.933, 12.987], [5.036, 10.035, 10.396], [0.422, 7.996, 5.198], [2.551, 0.334, 10.198], [7.076, 6.116, 10.521], [5.62, 6.198, 9.794], [3.931, 3.467, 7.109], [6.352, 2.299, 7.208], [4.395, 0.877, 6.298], [0.125, 0.099, 5.141], [2.744, 9.601, 5.348], [7.002, 8.253, 11.916], [3.285, 1.768, 10.041], [9.46, 7.758, 5.928], [9.296, 7.512, 10.76], [7.792, 2.586, 6.555], [8.871, 6.288, 5.708], [6.99, 3.572, 12.84], [6.764, 1.608, 10.958], [8.593, 6.33, 12.926], [8.246, 1.367, 5.565], [5.45, 0.796, 11.353], [8.867, 2.793, 7.766], [0.439, 0.989, 13.38], [2.251, 5.004, 8.639], [7.91, 5.144, 8.089], [3.619, 7.456, 11.752], [3.472, 9.816, 8.12], [10.504, 9.514, 9.567], [10.508, 4.28, 15.981], [4.641, 6.395, 11.081], [2.347, 9.357, 23.654], [7.092, 0.377, 17.198], [6.712, 3.294, 18.749], [4.739, 9.585, 16.081], [6.366, 5.905, 19.206], [7.589, 5.858, 23.656], [3.951, 9.386, 19.992], [3.327, 0.915, 17.554], [2.661, 7.606, 21.837], [10.404, 9.362, 23.604], [10.401, 5.866, 23.611], [6.704, 8.894, 14.457], [4.024, 2.384, 20.0], [6.442, 0.609, 23.225], [5.192, 4.116, 21.644], [9.034, 5.862, 22.135], [6.751, 8.916, 19.326], [5.284, 7.754, 19.577], [5.191, 0.609, 21.639], [7.917, 4.111, 21.841], [10.896, 7.857, 19.492], [7.916, 0.61, 21.84], [8.742, 1.241, 14.602], [5.147, 5.869, 23.602], [9.1, 5.348, 19.889], [9.337, 3.874, 17.715], [6.446, 4.11, 23.228], [3.032, 0.645, 19.475], [7.916, 7.611, 21.843], [8.04, 5.773, 18.168], [2.665, 0.609, 21.837], [10.444, 0.61, 21.65], [10.403, 2.36, 23.606], [7.59, 9.361, 23.657], [2.662, 4.113, 21.831], [3.779, 9.358, 22.121], [5.148, 9.361, 23.594], [10.384, 0.78, 19.591], [8.189, 9.236, 18.015], [1.199, 0.608, 23.232], [10.443, 4.113, 21.652], [6.441, 7.61, 23.229], [1.325, 4.668, 17.493], [1.2, 4.109, 23.232], [0.826, 2.434, 16.038], [1.197, 7.607, 23.235], [1.225, 5.924, 19.728], [2.346, 5.855, 23.655], [9.356, 9.422, 19.862], [2.346, 2.362, 23.648], [3.906, 5.854, 20.0], [3.968, 4.337, 17.814], [6.645, 4.381, 14.691], [3.782, 5.86, 22.123], [9.032, 9.36, 22.133], [5.149, 2.361, 23.593], [5.081, 4.109, 19.483], [7.59, 2.36, 23.652], [9.247, 2.435, 19.986], [9.267, 9.9, 11.97], [9.034, 2.36, 22.131], [2.765, 6.001, 18.257], [3.781, 2.362, 22.119], [1.354, 2.144, 19.438], [9.502, 8.942, 16.463], [10.444, 7.607, 21.651], [4.345, 7.341, 17.892], [10.636, 4.095, 19.469], [7.88, 2.238, 17.651], [5.191, 7.609, 21.641], [9.296, 7.332, 18.418], [0.548, 5.45, 13.045], [9.068, 2.194, 12.031], [5.242, 7.642, 16.102], [4.708, 3.971, 14.857], [1.371, 9.867, 19.421], [7.172, 7.578, 16.985], [3.278, 6.834, 15.691], [10.479, 0.382, 15.838], [6.322, 0.67, 15.172], [3.703, 5.619, 14.235], [10.469, 9.066, 14.274], [3.031, 3.121, 16.122], [10.476, 6.256, 15.147], [1.352, 7.886, 15.742], [8.121, 5.266, 15.986], [8.468, 7.4, 15.086], [5.841, 6.255, 14.642], [1.563, 7.638, 17.864], [9.464, 0.789, 17.805]]}, "run_times": ["melt and quench of 2 cells with the learned potential PET-MAD, 64 runs (164 atoms): 2,374 to 6,176 s each on 4 vCPUs (AMD EPYC, Intel Xeon).", "r²SCAN relaxation, 128 runs (164 atoms): 116 to 1,543 s each on 16 vCPUs (AMD EPYC, Intel Xeon).", "HSE06 single point, 4 runs (164 atoms): 417 to 856 s each on 16 vCPUs (AMD EPYC, Intel Xeon)."]}